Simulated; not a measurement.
{"step": "TaBr* → Ta* + Br*", "face": "ε-TaN(10-11)", "about": "Part of a network of reactions for the thermal atomic layer deposition of TaN on itself. The slab was cut from the crystal at rev-vdW-DF2's lattice (a = 5.210, c = 2.913 Å), and is 9.2 Å thick, with its lowest 58% of atoms held and N outermost. In rev-vdW-DF2 it had the lowest surface energy of 12 endings with the film's own formula, of 4 low-index faces that aren't polar, each in its smallest cell. In rev-vdW-DF2's tests of this slab with Cl, CO and an adatom, a finer k-mesh than the energies' moved an energy of adsorption by up to 0.02 eV (0.7%), a wider cell (where the site was the same) by 0.006 eV (0.3%), and more held layers by 0.03 eV (1.1%), where the percentages are of those energies' mean size. Vibrations are taken on a rigid slab, so by the reduced mass the stretch of a bond to one of its N, other than H's, can be a quarter or more too low. The film is taken to be this form of the crystal, though it may grow in another, or be amorphous.", "method": "Plane-wave PAW DFT in our DFT code. rev-vdW-DF2 made the structures and vibrations, from starts that learned potentials proposed, and r²SCAN+rVV10, optB88-vdW and RPBE are single points on those structures. optB88-vdW is close kin to rev-vdW-DF2, so their agreement shows little, and RPBE has no dispersion, so it binds large fragments too weakly. A star marks what is adsorbed. Each fragment is alone in its cell on a clean face, where a film that grows is crowded and rough. Energies are electronic, with no zero-point energy unless they say so. The slab is Ta48N48, with its lowest 56 atoms held, in a cell of 1.12 nm² by 25 Å, with a dipole correction. Its k-mesh is 2×2 shifted for structures and 3×3 shifted for energies, which are extrapolated from a Gaussian smearing of 0.2 eV. Each energy had a search for lower electronic states. rev-vdW-DF2's also tested for a magnet, and the other methods have spin only where it found one. Wavenumbers are with the slab held still, so by the reduced mass the stretch of a bond to one of its atoms is too low, by up to about half where that atom is much the lighter. Reactants and products are each at their lowest found, and apart, from runs that aren't among those timed here. Atoms count as bonded within 1.22 times the sum of their covalent radii plus 0.1 Å, and hollows of different stacking aren't told apart.", "search": "The learned potential PET-MAD began 18 scans and 40 guesses with the bonds half made, and refined the lowest, which it also tried at 24 other places. Another learned potential climbed from 32 copies of the lowest tops. DFT tried 4 of the lowest paths, and a lower one may exist. Moves between sites and conformers are taken to be faster than the step. One calculator jumped between all these structures, which is the likely cause of any warning on its trajectory's energy.", "known_errors": ["Against 15 barriers of small molecules on Ru, Rh, Ir and NiAl, derived from measurements (three are those of functionals that match molecular beams, one of them RPBE), the mean absolute error was 0.41 eV (46% of the mean size) in rev-vdW-DF2, 0.50 (55%) in r²SCAN+rVV10, 0.35 (39%) in optB88-vdW and 0.16 (18%) in RPBE. On average rev-vdW-DF2 put the 7 from the gas 0.56 eV (77%) too low, the 5 splittings on the surface 0.29 eV (31%) too low and the 3 recombinations 0.28 eV (22%) too high. In rev-vdW-DF2, 29 differences between them of over 0.2 eV (0.87 on average) were 58% off, and 86% had the right sign. So rev-vdW-DF2 missed our pass mark (0.2 eV and 25%, with differences under 50% off and 85% right in sign). RPBE met it. Trends between faces are barely tested. No measured case had a halogen, a precursor or a large ligand, or was on Mo or a silicide.", "In all 26 whole reactions that were checked against tabulated enthalpies (of metal halides, carbonyls and RuO₄), all four methods put the way from the gaseous precursor to the film too far uphill, by a mean 1.6 to 1.9 eV a molecule (47% to 57% of the mean size). Their spread doesn't show this error, and how it's shared among the steps is unknown.", "A random 162 steps were searched again on PET-MAD alone, about three times as hard and from another seed. In rev-vdW-DF2 its top was over 0.1 eV lower (about 14% of a typical barrier) in 24, and that much higher in 11. Only 10 of the lower ones were converged saddles that lead to the products, and those were at most 0.5 eV lower.", "As a test of the program alone, VASP made r²SCAN+rVV10 single points on the same structures for 1099 steps of smaller fragments without spin. Its barriers differed from our DFT code's by a mean 0.004 eV (0.6% of their mean size), and by at most 0.03."], "outcome": "The top is a saddle that was converged on DFT's forces, with a negative curvature along its mode. DFT relaxations from its two sides gave the structures before and after it. Those could stop at 0.05 eV/Å, so either may be a shelf and no true minimum.", "top_above_the_reactants_eV": {"rev-vdW-DF2": 0.56, "r²SCAN+rVV10": 0.61, "optB88-vdW": 0.55, "RPBE": 0.77, "range": "0.22 eV, 35% of their mean size (0.06 eV without RPBE)"}, "reaction_energy_eV": {"rev-vdW-DF2": 0.4, "r²SCAN+rVV10": 0.46, "optB88-vdW": 0.4, "RPBE": 0.69, "range": "0.29 eV, 59% of their mean size (0.06 eV without RPBE)", "signs": "agree"}, "rates": {"about": "By transition-state theory, at kT/h over the highest in free energy of the top and the two sides, with no tunnelling, diffusion or count of equivalent paths. Where two fragments meet, a constant is per site, and is to be multiplied by both coverages. The adsorbate's atoms vibrate harmonically on a rigid slab, with imaginary modes and those under 50 cm⁻¹ raised to that, which understates the entropy of what is loosely bound.", "°C": [200, 300, 400], "forward": {"rev-vdW-DF2_zero_point_change_to_the_top_eV": -0.01, "rev-vdW-DF2_prefactor_over_the_top_at_300_°C_per_s": "2.6e+12", "log10_rate_constant_per_s": {"rev-vdW-DF2": [6.6, 7.6, 8.3], "r²SCAN+rVV10": [6.0, 7.2, 7.9], "optB88-vdW": [6.6, 7.7, 8.4], "RPBE": [4.3, 5.7, 6.7], "range": [2.3, 2.0, 1.7], "range_without_RPBE": [0.6, 0.5, 0.5]}}, "backward": {"rev-vdW-DF2_zero_point_change_to_the_top_eV": -0.01, "rev-vdW-DF2_prefactor_over_the_top_at_300_°C_per_s": "2.6e+12", "log10_rate_constant_per_s": {"rev-vdW-DF2": [10.8, 11.1, 11.3], "r²SCAN+rVV10": [10.9, 11.2, 11.4], "optB88-vdW": [10.9, 11.1, 11.3], "RPBE": [11.6, 11.8, 11.9], "range": [0.8, 0.7, 0.6], "range_without_RPBE": [0.1, 0.1, 0.1]}}}, "in_rev-vdW-DF2": {"apart": {"TaBr*": "Ta to 2 N and 4 Ta", "Ta*": "Ta to 2 N and 4 Ta", "Br*": "Br to 2 Ta"}, "along_the_path": {"before": {"eV_against_the_top_on_the_structures_mesh": -0.56, "parting_Ta1–Br2_Å": 2.46, "bonded": "Ta to 2 N and 4 Ta"}, "top": {"eV_against_the_top_on_the_structures_mesh": 0.0, "parting_Ta1–Br2_Å": 3.32, "bonded": "Ta to 2 N and 4 Ta; Br to 1 Ta"}, "after": {"eV_against_the_top_on_the_structures_mesh": -0.08, "parting_Ta1–Br2_Å": 4.07, "bonded": "Ta to 2 N and 4 Ta; Br to 2 Ta"}}, "at_the_top": {"bonds_to_the_slab_Å": {"Ta1–N(s)": [2.01, 2.01], "Ta1–Ta(s)": [2.68, 2.97, 3.08, 3.26], "Br2–Ta(s)": [2.63]}, "bader_charge_e": 0.33, "bader_charges_e": {"Ta1": 0.96, "Br2": -0.63}, "work_function_eV": {"clean": 4.28, "with_it": 4.17}, "d_band_centre_of_the_bonded_atoms_when_clean_eV": 0.92, "largest_move_of_a_slab_atom_Å": 0.25, "wavenumbers_cm-1": "45i 44 65 127 156 196", "structure_Å": "Ta1 0.00 0.00 0.89; Br2 -2.91 1.28 1.86; Ta(s) -1.46 -0.10 -1.35; Ta(s) 0.49 -2.71 -0.85; Ta(s) 0.46 2.48 -0.87; N(s) 0.57 0.44 -0.98; Ta(s) 2.63 -0.16 -0.47; N(s) -1.01 -1.59 0.20; Ta(s) -2.63 2.48 -0.47"}}, "run_times": ["a search for a fragment's poses with the learned potential PET-MAD (98 atoms): 184 s on 16 vCPUs (AMD EPYC).", "a search for a step's saddles with the learned potential PET-MAD (98 atoms): 419 s on 16 vCPUs (AMD EPYC).", "rev-vdW-DF2 search for a saddle and its ends in our DFT code, with the learned potential PET-MAD choosing the steps, 2 runs (98 atoms): 737 to 1,301 s each on 16 vCPUs (AMD EPYC, Intel Xeon).", "rev-vdW-DF2 relaxation of a slab in our DFT code (96 atoms): 72 s on 16 vCPUs (AMD EPYC).", "rev-vdW-DF2 single point on a slab in our DFT code, with a search for lower electronic states, 3 runs (96 to 98 atoms): 51 to 1,028 s each on 16 vCPUs (Intel Xeon).", "r²SCAN+rVV10 single point on a slab in our DFT code, with a search for lower electronic states, 2 runs (96 to 98 atoms): 514 to 988 s each on 16 vCPUs (Intel Xeon).", "optB88-vdW single point on a slab in our DFT code, with a search for lower electronic states, 2 runs (96 to 98 atoms): 78 to 81 s each on 16 vCPUs (AMD EPYC, Intel Xeon).", "RPBE single point on a slab in our DFT code, with a search for lower electronic states, 2 runs (96 to 98 atoms): 140 to 153 s each on 16 vCPUs (Intel Xeon).", "searches for saddles and their ends with a learned potential, and not DFT (98 atoms): 15 s on one shared H100.", "rev-vdW-DF2 force constants of an adsorbate by finite differences in our DFT code (98 atoms): 273 s on 16 vCPUs (AMD EPYC)."]}